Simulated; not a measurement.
{"formula": "AlW3O8", "space_group": "P-1", "property": "dielectric response", "method": {"name": "r²SCAN+U (U = 3 eV on W) finite displacements for the vibrations and the Born charges, by forces and Berry phases, and PBEsol+U (U = 6.2 eV on W) perturbation theory for the electronic permittivity, at 0 K, in its magnetic order", "program": "dft", "known_error": "In our tests on magnetic insulators, nearly all with a U, PBEsol's electronic permittivity on its own structures was typically 17% above the measured one (17 crystals, whose mean errors ran from 5 to 40%), and in CrN, where it stood in as it does here, both permittivities were about 35% above those of one measured film, but no tested crystal had a moment on a 4d or 5d metal."}, "notes": ["The indices and the reflectance, at normal incidence, hold well below the gap and above the vibrations, and the polarisability is by Clausius and Mossotti's relation. A single permittivity is a mean over directions, and the single index and the reflectance follow from the mean electronic permittivity. The principal indices are listed lowest first, and the birefringence is their spread.", "Tensors have x along a and y in the plane of a and b, and a Born tensor is that of the atom at its site's listed position, with a row for each direction of the field. An element's sites are numbered in the structure's order.", "The listed frequencies are harmonic, at Γ and transverse, with each degenerate set given once. Stability away from Γ wasn't calculated.", "The values leave out spin–orbit coupling.", "The remaining notes are on the crystal's structure and ground state.", "The gap in r²SCAN+U may be too narrow, but a U on Mo or W can also open a gap in a crystal that is really a metal.", "The magnetic orders were compared without spin–orbit coupling, which is strong on W, and can change which is lowest.", "r²SCAN+U can choose the wrong magnetic order, or give one to a crystal that really has none."], "caution": "Some of these results are doubtful; see the notes after them.", "values": {"static_permittivity": 17.2, "electronic_permittivity": 5.78, "ionic_permittivity": 11.4, "refractive_index": 2.4, "principal_refractive_indices": [2.333, 2.404, 2.473], "birefringence": 0.139, "reflectance_below_the_gap": 0.17, "electronic_polarisability_Å3_per_formula_unit": 18.8, "static_permittivity_tensor": [[14.7, -1.9, -1.7], [-1.9, 20.8, 2.4], [-1.7, 2.4, 16.0]], "electronic_permittivity_tensor": [[5.93, 0.16, -0.15], [0.16, 5.91, -0.05], [-0.15, -0.05, 5.49]], "born_charges_e": [{"site": "Al", "mean": 3.63, "tensor": [[3.77, -0.07, 0.03], [0.11, 3.81, 0.2], [0.41, 0.19, 3.32]]}, {"site": "W1", "mean": 4.38, "tensor": [[3.94, -0.83, -0.63], [-0.23, 4.65, -0.42], [-0.99, 0.41, 4.56]]}, {"site": "W2", "mean": 4.8, "tensor": [[4.68, -0.63, -0.68], [-1.01, 5.01, 0.14], [-0.87, -0.26, 4.72]]}, {"site": "W3", "mean": 6.87, "tensor": [[6.19, 0.03, 0.23], [-0.37, 7.44, 0.64], [0.69, 0.36, 6.96]]}, {"site": "O1", "mean": -2.81, "tensor": [[-1.99, -0.13, 0.24], [-0.09, -3.78, -2.04], [0.13, -1.42, -2.65]]}, {"site": "O2", "mean": -2.43, "tensor": [[-2.5, 0.15, 0.86], [0.51, -2.31, -1.11], [1.36, -1.15, -2.49]]}, {"site": "O3", "mean": -2.45, "tensor": [[-1.96, 0.78, -1.05], [1.04, -2.77, 1.69], [-0.99, 1.66, -2.62]]}, {"site": "O4", "mean": -1.73, "tensor": [[-1.39, 0.42, -0.51], [0.36, -1.88, 0.74], [-0.36, 0.76, -1.93]]}, {"site": "O5", "mean": -2.71, "tensor": [[-2.76, 0.21, -0.83], [-0.35, -2.47, -1.38], [-0.78, -1.86, -2.92]]}, {"site": "O6", "mean": -2.34, "tensor": [[-2.98, 0.93, -0.05], [0.22, -2.02, -0.77], [-0.13, -0.79, -2.02]]}, {"site": "O7", "mean": -2.51, "tensor": [[-2.94, -0.54, 1.64], [-0.42, -2.2, 0.61], [1.42, 0.59, -2.4]]}, {"site": "O8", "mean": -2.7, "tensor": [[-2.07, -0.33, 0.77], [0.23, -3.49, 1.7], [0.11, 1.5, -2.53]]}], "infrared_active_frequencies_cm-1": [109, 123, 163, 176, 191, 204, 249, 263, 276, 294, 308, 337, 364, 368, 380, 385, 413, 425, 445, 464, 477, 486, 511, 539, 553, 560, 600, 610, 645, 668, 709, 766, 816], "permittivity_that_each_adds": [0.38, 0.03, 0.04, 0.16, 0.16, 0.05, 0.16, 1.36, 1.51, 0.06, 0.89, 0.29, 0.88, 0.29, 0.06, 0.33, 0.12, 0.52, 0.2, 0.06, 0.11, 0.26, 0.89, 0.45, 0.84, 0.35, 0.29, 0.17, 0.34, 0.03, 0.06, 0.06, 0.0], "other_optical_frequencies_cm-1": [104, 113, 130, 150, 160, 164, 174, 185, 209, 245, 263, 280, 299, 322, 329, 346, 386, 395, 404, 424, 442, 453, 467, 475, 498, 514, 528, 543, 590, 615, 625, 659, 672, 750, 816, 842], "highest_polar_longitudinal_frequency_cm-1": 837}, "structure": {"cell": {"a": 5.045, "b": 5.528, "c": 9.22, "alpha": 91.32, "beta": 88.79, "gamma": 94.09}, "sites": [["Al", "2i", 0.2584, 0.1575, 0.2521], ["W", "2i", 0.2199, 0.6427, 0.0018], ["W", "2i", 0.2342, 0.6356, 0.4982], ["W", "2i", 0.2681, 0.1343, 0.7516], ["O", "2i", 0.0703, 0.8752, 0.6392], ["O", "2i", 0.0863, 0.8877, 0.135], ["O", "2i", 0.0987, 0.3632, 0.6293], ["O", "2i", 0.1072, 0.3688, 0.1297], ["O", "2i", 0.4091, 0.3628, 0.8894], ["O", "2i", 0.4122, 0.3816, 0.3859], ["O", "2i", 0.4022, 0.8929, 0.3612], ["O", "2i", 0.42, 0.8616, 0.8545]], "relaxed_in": "r²SCAN+U (U = 3 eV on W)", "starting_structure": "a calculated one from the Alexandria database"}, "ground_state": {"method": "r²SCAN+U", "program": "dft", "energy_above_hull_meV_per_atom": 55, "magnetic_order": "antiferromagnetic"}, "notes_on_the_results": {"notes": ["Perturbation theory here doesn't take r²SCAN with spin, so the electronic permittivity is PBEsol+U's, on the same structure. HSE06 gave no electronic permittivity. The response to a field didn't converge with the k-points of our usual mesh, and no finer one was run. So PBEsol stood in for HSE06, with a U of 6.2 eV on W. In our tests PBEsol+U's value was 8 to 34% above HSE06's in seven magnets, and 81% in one with a narrow gap, so it doesn't compare well with another crystal's in HSE06.", "Of the 11.4 that the ions add to the mean permittivity, 1.51 comes from the vibration at 276 cm⁻¹ (kinetic energy 75% O and 22% W) and 1.36 from that at 263 cm⁻¹ (89% O and 11% W). The lowest vibration that adds 0.1 or more is at 109 cm⁻¹ (88% W and 11% O), and adds 0.38. The polar vibrations' mean frequency, weighted by what each adds and taken over inverse squares, is 296 cm⁻¹.", "The lowest optical vibration's kinetic energy is 90% W, and the highest one's 96% O.", "With so narrow a gap the electronic permittivity can be far off.", "Whether it has a gap depends on its magnetic state, since it is a metal in at least one other that was tried.", "The structure's symmetry forbids piezoelectricity.", "For comparison, the crystal was relaxed again and calculated wholly in PBEsol, with a U of 6.2 eV on W. Its volume there is 1.7% larger. Its gap on the k-mesh is then 1.76 eV. That gives a mean electronic permittivity of 5.54 and a static one of 15.6, with the lowest vibration at 108 cm⁻¹. That relaxation, and any run in PBEsol with phonons or Berry phases, count in this record's times, but not in its values.", "A separate calculation in HSE06, on the structure that is given, and free to go on to a finer k-mesh, gave a mean electronic permittivity of 7.83.", "The remaining notes are on the crystal's structure and ground state.", "A U works against bonds between atoms of Mo or W, and favours moments in their place: in our tests with r²SCAN, it removed the pairs of MoO₂'s measured structure, and took the real La₂Mo₂O₇ from 9 to 67 meV per atom above the hull. This crystal has such bonds, so its energy above the hull is probably too high. Here such atoms have moments and lie near enough to bond, so those moments, the structure and any gap may be false."]}, "run_times": {"this_property": ["r²SCAN+U finite-difference Γ-point phonons with their ground state (48 atoms, 48 k-points, spin-polarised): 23 min on one H100 GPU.", "r²SCAN+U single point with Berry-phase polarisation, 50 runs (48 atoms, 112 k-points, spin-polarised): 3.9 to 18 min each on 32 vCPUs, summing to 7.0 h.", "r²SCAN+U single point with Berry-phase polarisation, 23 runs (48 atoms, 112 k-points, spin-polarised): 72 to 82 s each on one H100 GPU, summing to 29 min.", "HSE06 single point, 2 runs (48 atoms, 18 k-points, spin-polarised): 49 to 52 min each on 16 vCPUs.", "HSE06 DFPT permittivity and Born charges with their ground state (48 atoms, 18 k-points, spin-polarised): 3.1 h on 32 vCPUs (Intel Xeon).", "PBEsol+U single point, 4 runs (48 atoms, spin-polarised): from 37 s (20 k-points) to 3.5 min (80 k-points) on 4 vCPUs, summing to 8.1 min.", "PBEsol+U search for the lowest filling of the orbitals (48 atoms, 6 k-points, spin-polarised, light settings): 7.0 min on 4 vCPUs (Intel Xeon 6975P-C).", "PBEsol+U single point with band energies, 4 runs (48 atoms, 80 k-points, spin-polarised): from 72 s to 1.8 min (both of those: bands at 74 k-points) on 16 vCPUs (AMD EPYC), summing to 6.1 min.", "PBEsol+U DFPT permittivity and Born charges with their ground state, 2 runs (48 atoms, spin-polarised): 2.2 min (18 k-points) and 11 min (36 k-points, 96-point k-mesh for the field's response in a reduced basis) on one H100 GPU.", "PBEsol+U relaxation (48 atoms, 20 k-points, spin-polarised, 10 steps): 2.9 min on 4 vCPUs (Intel Xeon 6975P-C).", "PBEsol+U DFPT Γ-point phonons, permittivity and Born charges with their ground state (48 atoms, 36 k-points, 96-point k-mesh for the field's response in a reduced basis, spin-polarised): 49 min on one H100 GPU.", "Together these used 353 vCPU-hours and 1.9 h of an H100."]}}